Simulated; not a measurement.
{"formula": "CaZrGeO5", "space_group": "P-1", "property": "a calculation that gave no result", "of": {"calculation": "a search for hops corrected by DFT", "settings": {"ion": "Ca", "by": "interstitial", "directions": 3}}, "method": {"name": "a search for hops corrected by DFT, for the crystal as relaxed in r²SCAN", "program": "UPET 0.3.1, and the DFT code"}, "notes": ["The remaining notes are on the crystal's structure and ground state.", "The gap in r²SCAN is typically 20 to 30% too narrow, by our tests."], "structure": {"cell": {"a": 5.579, "b": 5.79, "c": 7.469, "alpha": 104.42, "beta": 101.78, "gamma": 107.29}, "sites": [["Ca", "2i", 0.3462, 0.6811, 0.2052], ["Zr", "1a", 0, 0, 0], ["Zr", "1b", 0, 0, 0.5], ["Ge", "2i", 0.3148, 0.6747, 0.7508], ["O", "2i", 0.0734, 0.6627, 0.8728], ["O", "2i", 0.1028, 0.9303, 0.2509], ["O", "2i", 0.2829, 0.3748, 0.6045], ["O", "2i", 0.3112, 0.891, 0.6251], ["O", "2i", 0.3975, 0.2459, 0.0567]], "relaxed_in": "r²SCAN", "starting_structure": "a calculated one from the Materials Project"}, "ground_state": {"method": "r²SCAN", "program": "dft", "energy_above_hull_meV_per_atom": 10, "magnetic_order": "none"}, "notes_on_the_results": {"notes": ["No barrier is given for interstitial Ca in all three directions, since one candidate hop's saddle wasn't reached or wasn't sought, and the learned potential's rough energy halfway along it, 0.06 eV in this supercell, leaves open that this hop gives a lower path, once 0.28 eV is allowed for that energy's error. The search ran in the learned potential PET-MAD, in a supercell of 64 atoms that repeats every 8.4 Å, with the crystal's lattice held. The interstitial is made by adding Ca²⁺, against a uniform background charge. As the potential relaxes it in this supercell, without DFT, the interstitial can rest in several forms. Form A is at (0.22, 0.53, 0.37), with 6 O at 2.25 to 2.53 Å, 1 more O at 2.87 Å, 3 Ge at 2.92 to 3.13 Å and 1 Ca at 2.81 Å. Form B, which is 0.03 eV higher, is at (0.29, 0.44, 0.39), with 5 O at 2.14 to 2.44 Å, 1 more O at 2.63 Å, 3 Ge at 2.90 to 3.18 Å, 2 Zr at 3.18 to 3.22 Å and 1 Ca at 2.79 Å. Form C, which is 0.59 eV higher, is a pair of Ca atoms 2.77 Å apart that share one Ca site. In r²SCAN, form B is the lowest, and form A is as low. Energies are counted from the interstitial's lowest form, and the potential's values, in the same supercell, are in brackets. Those values, all of the potential's other figures below and the lengths of the hops come from structures that the potential relaxed and DFT didn't. The potential's figures are counted from its own lowest form, which it puts 0.03 eV below the one that is lowest in r²SCAN. The interstitial's hops calculated in r²SCAN are one from form A to form A, of 5.05 Å, with its saddle at 1.60 eV (1.59); one from form A to form C, in which 3 atoms move together, by 3.23, 1.80 and 1.44 Å, at 1.74 eV (1.73). The potential's own energies, on structures that it relaxed and DFT didn't, give 1.73 eV in this supercell. Taken as they stand, DFT's give a path in all three directions at 1.74 eV. That figure is at best an upper limit, and doesn't count as a value. The path also needs 5 other kinds of hop, with lower saddles, which only the potential calculated. The potential's own figures are also in doubt, since the top of a hop that may decide the barrier changes from 0.70 to 0.88 eV between supercells of 64 and 320 atoms. Within one search, any second potential only recalculates the energies, with no atom moved, and its figures aren't given here."]}, "run_times": {"this_calculation": ["The learned potential PET-MAD, relaxations and nudged elastic bands for an interstitial's hops, then single points of the smaller cell in PET-OMat (65 atoms, at least 33 paths, minima and saddles relaxed again with 321 atoms): 3.5 h on 16 vCPUs (AMD EPYC).", "The learned potential PET-MAD, finite-difference Hessian to precondition DFT's steps, 4 runs (65 atoms): 53 to 82 s each on 4 vCPUs (AMD EPYC), summing to 4.5 min.", "r²SCAN single point, 8 runs (65 atoms, 1 k-point, charged cell): 14 to 17 s each on 4 vCPUs (AMD EPYC), summing to 2.1 min.", "Together these used 56 vCPU-hours."]}}